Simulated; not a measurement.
{"formula": "MnGeO", "space_group": "Pmn2_1", "property": "magnetocrystalline anisotropy and orbital moments", "method": {"name": "r²SCAN with spin–orbit coupling, by second variation with a local stand-in for r²SCAN's exchange–correlation kernel in the spins' response", "program": "dft", "known_error": "On 20 ferromagnetic metals in our tests, given their measured structures and orders, it had the measured easy direction for 15 and the anisotropy constant within a factor of two for 10, but another order can reverse its sign."}, "notes": ["The finest k-mesh has 1,920 points, with 98 empty bands and a smearing of 0.1 eV.", "The remaining notes are on the crystal's structure and ground state.", "Without a U, r²SCAN can turn an insulating oxide or halide with moments into a metal.", "r²SCAN can give a metal moments that are too large, or that the real one lacks, and can choose the wrong order.", "r²SCAN's large moments on Mn made several metals' volumes over 5% too large in our tests."], "values": {"anisotropy_constant_MJ_per_m3": null}, "structure": {"cell": {"a": 3.023, "b": 5.806, "c": 4.674}, "sites": [["Mn", "2a", 0, 0.1841, 0], ["Ge", "2a", 0, 0.6376, 0.096], ["O", "2a", 0, 0.8686, 0.7958]], "relaxed_in": "r²SCAN", "starting_structure": "a calculated one from the Alexandria database"}, "ground_state": {"method": "r²SCAN", "program": "dft", "energy_above_hull_meV_per_atom": 272, "magnetic_order": "antiferromagnetic"}, "notes_on_the_results": {"notes": ["None of the figures below is given as a value, since it is an oxide or a halide that comes out as a metal, which is often false and then spoils the anisotropy.", "Spin–orbit coupling is added to the collinear state by second variation. In r²SCAN the spin moments within atomic spheres are Mn ±3.60, Ge ±0.05 μB.", "The easiest direction comes out as a. Spins along c cost 0.234 meV per magnetic atom more, and along b, the hardest, 0.252. The barrier between the first two is K = 0.91 MJ/m³, to within about 0.02 from the k-points and their smearing.", "Orbital moments within atomic spheres, in second variation, with the spins along a and then along c, and positive where parallel to the atom's spin: Mn −0.003 and 0.000; Ge −0.003 and −0.002 μB.", "In the calculated order, spins are parallel out to 3.02 Å, and opposed in all of the Mn–Mn pairs at 3.51 Å and in none at 4.60 Å. The real crystal's pattern can be another."]}, "run_times": {"this_property": ["r²SCAN single point with force-theorem magnetic anisotropy, 2 runs (12 atoms, 240 k-points, spin-polarised): 59 s and 3.3 min (1,920-point k-mesh for the non-self-consistent bands) on 16 vCPUs (AMD EPYC).", "pymatgen, Ewald sums of magnetic dipoles: 2 s on 4 vCPUs (AMD EPYC).", "Together these used 68 vCPU-minutes."]}}